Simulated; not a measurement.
{"formula": "La5Rh15B4", "space_group": "P4/mmm", "property": "magnetic ground state among collinear orders", "method": {"name": "r²SCAN", "program": "dft", "known_error": "On metals with no moment on V to Ni or in an f shell in our tests, it told rightly whether a magnet has a net moment or is an antiferromagnet in 4 of 7, gave moments to 7 of 18 that have no magnetic order, and made weak magnets' moments several times too large. Its competing phases and elements may have used any of our builds. Put on one zero, their energies agreed within 0.13 meV per atom in nine of ten, but about one magnetic run in fifty ended in another state."}, "notes": ["The moments are spins alone, and a site's is that within a sphere whose radius is about 0.4 of its atom's shortest bond.", "A label such as Rh1 counts that element's sites, in the structure's order."], "caution": "Some of these results are doubtful; see the notes after them.", "structure": {"cell": {"a": 4.26, "c": 20.833}, "sites": [["La", "1a", 0, 0, 0], ["La", "2g", 0, 0, 0.2025], ["La", "2g", 0, 0, 0.4047], ["Rh", "1c", 0.5, 0.5, 0], ["Rh", "2e", 0, 0.5, 0.5], ["Rh", "2h", 0.5, 0.5, 0.2052], ["Rh", "2h", 0.5, 0.5, 0.4104], ["Rh", "4i", 0, 0.5, 0.1016], ["Rh", "4i", 0, 0.5, 0.3034], ["B", "2h", 0.5, 0.5, 0.103], ["B", "2h", 0.5, 0.5, 0.3116]], "relaxed_in": "r²SCAN", "starting_structure": "a calculated one from the Materials Project"}, "values": {"magnetic_order": "ferromagnetic", "kind_of_order_is_decided_in_this_method": false, "net_moment_μB_per_formula_unit": 1.1, "magnetisation_T": 0.034, "site_moments_μB": {"Rh1": 0.16, "Rh3": 0.11, "Rh5": 0.14, "Rh6": 0.07}, "spin_polarisation_at_fermi_level_percent": -10, "list_of_orders": [{"order": "spins opposed in all of the Rh5–Rh5 pairs at 16.60 Å", "energy_meV_per_magnetic_atom": -0.1}, {"order": "parallel spins", "energy_meV_per_magnetic_atom": 0}, {"order": "no moments", "energy_meV_per_magnetic_atom": 0.3}]}, "ground_state": {"method": "r²SCAN", "program": "dft", "energy_above_hull_meV_per_atom": 33}, "notes_on_the_results": {"notes": ["By their coarse meshes of k-points, the list's energies can be several meV off.", "The polarisation is averaged over about 0.1 eV, and is negative since it favours the minority spin.", "The magnetic order is undecided, since the lowest states are too close to rank with confidence. One of them has opposed spins and no net moment, and the values are for another. DFT often gives a metal weak moments that the real one lacks, so this one's may not be real.", "This is the lowest state found from seven collinear starts. The list's distances and energies, per magnetic atom, are from rougher runs with fewer k-points, on the structure relaxed from parallel spins. With the full k-points, and relaxed only where that promised a gain, the best other state lies 0.1 meV per magnetic atom higher. The atoms that count as magnetic here are 47% of the Rh."]}}